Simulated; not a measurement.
{"material": "Ir(111) on Mo₂N(101) (anti-anatase structure)", "family": "metal films on ceramics with which they would react", "design": {"metal": "Ir(111)", "substrate": "Mo2N(101)"}, "interface": "Ir(111) on Mo₂N(101) (anti-anatase structure)", "metal_structure": "fcc", "model": "A clean film on a clean face, at 0 K. It is strained to a common cell with at least six of its atoms to a layer, and never to a smaller one or a multiple of that, even where the two lattices match, so it usually meets the face at many different sites. The work of adhesion is the work to part them, or twice the metal's surface energy if that is less. The contact angle follows from it by the Young–Dupré equation.", "method": "r²SCAN+rVV10 with PAW at 450 eV, in the DFT code. The learned potential PET-MAD searched for the face's reconstruction and the film's placing, and DFT relaxed the lowest that it found, with the ceramic's lower half held and the film's outer layers rigid. There is no dipole correction. Each material's crystal and surface energy, and an insulator's band edges, were calculated once beforehand, and aren't among this design's timed runs.", "check_against_measurements": {"summary": "This method failed its check. On 45 pairs that would react, changes in the work of adhesion were 1.3 J/m² from those of liquid drops, mostly read at second hand, where 0.45 was allowed and predicting none gives 0.94. Under half of the large changes had the right sign. The drops' works were divided by 0.78, for temperature. A real drop lies on the products of its reaction, while this film lies on the unreacted crystal. The angle was not scored, and the height and any barrier are unchecked.", "properties": {}}, "work_of_adhesion_J_per_m2": 4.01, "work_to_part_J_per_m2": 4.01, "work_to_part_before_sides_relax_J_per_m2": 4.76, "work_to_part_by_PET_MAD_J_per_m2": 3.31, "given_back_as_sides_relax_J_per_m2": {"film": 0.34, "ceramic": 0.41}, "contact_angle_degrees": 68, "metal_surface_energy_J_per_m2": 2.91, "ceramic_surface_energy_mean_of_both_faces_J_per_m2": 2.63, "first_layer_above_highest_ceramic_atom_angstrom": 1.93, "first_layer_to_nearest_ceramic_atom": {"Ir–Mo": {"least_angstrom": 2.46, "mean_angstrom": 2.67, "film_atoms": 12, "film_atoms_near_the_least": 10, "near_means_within_angstrom": 0.35}, "Ir–N": {"least_angstrom": 1.99, "mean_angstrom": 2.81, "film_atoms": 12, "film_atoms_near_the_least": 4, "near_means_within_angstrom": 0.35}}, "in_the_top_angstrom_of_a_cell_of_the_bare_face": "1 N and 1 Mo", "area_angstrom2": 76.2, "film_principal_strains": [0.0445, -0.0447], "angle_as_laid_between_film_shortest_in_plane_bond_and_face_shortest_repeat_degrees": 0.0, "k_mesh": [3, 3, 1], "crystals": ["Mo₂N is indexed in I41/amd, with a = 4.248 Å, c = 7.903 Å, as DFT relaxed it. It started from the Crystallography Open Database's entry 1541975, which PET-MAD relaxed first."], "structure_relaxed_by_PET_MAD": {"cell_angstrom": [[-3.635, -7.678, 0.0], [8.11, -3.839, 0.0], [0.0, 0.0, 29.774]], "elements": ["Mo", "Mo", "Mo", "Mo", "N", "N", "N", "N", "N", "N", "N", "N", "Mo", "Mo", "Mo", "Mo", "Mo", "Mo", "Mo", "Mo", "Mo", "Mo", "Mo", "Mo", "Mo", "Mo", "Mo", "Mo", "N", "N", "N", "N", "N", "N", "N", "N", "Mo", "Mo", "Mo", "Mo", "Mo", "Mo", "Mo", "Mo", "Mo", "Mo", "Mo", "Mo", "Mo", "Mo", "Mo", "Mo", "N", "N", "N", "N", "N", "N", "N", "N", "Mo", "Mo", "Mo", "Mo", "Mo", "Mo", "Mo", "Mo", "Mo", "Mo", "Mo", "Mo", "Ir", "Ir", "Ir", "Ir", "Ir", "Ir", "Ir", "Ir", "Ir", "Ir", "Ir", "Ir", "Ir", "Ir", "Ir", "Ir", "Ir", "Ir", "Ir", "Ir", "Ir", "Ir", "Ir", "Ir", "Ir", "Ir", "Ir", "Ir", "Ir", "Ir", "Ir", "Ir", "Ir", "Ir", "Ir", "Ir", "Ir", "Ir", "Ir", "Ir", "Ir", "Ir", "Ir", "Ir", "Ir", "Ir", "Ir", "Ir"], "positions_angstrom": [[0.931, -7.499, 5.693], [2.749, -3.659, 5.693], [5.895, -7.499, 5.693], [7.712, -3.659, 5.693], [1.841, -5.582, 5.5], [3.659, -1.743, 5.5], [6.805, -5.582, 5.5], [4.987, -9.421, 5.5], [-0.752, -6.705, 6.407], [1.065, -2.866, 6.407], [4.211, -6.705, 6.407], [6.029, -2.866, 6.407], [0.201, -4.809, 6.519], [2.019, -0.969, 6.519], [5.165, -4.809, 6.519], [3.347, -8.648, 6.519], [-2.34, -5.95, 7.386], [-0.522, -2.111, 7.386], [2.624, -5.95, 7.386], [4.441, -2.111, 7.386], [0.314, -7.211, 8.244], [2.132, -3.372, 8.244], [5.278, -7.211, 8.244], [7.096, -3.372, 8.244], [-0.308, -4.564, 9.161], [1.509, -0.724, 9.161], [4.655, -4.564, 9.161], [2.838, -8.403, 9.161], [-1.33, -6.432, 9.241], [0.487, -2.593, 9.241], [3.633, -6.432, 9.241], [5.451, -2.593, 9.241], [1.153, -7.596, 10.17], [2.971, -3.756, 10.17], [6.117, -7.596, 10.17], [7.934, -3.756, 10.17], [1.974, -5.634, 10.222], [3.792, -1.795, 10.222], [6.938, -5.634, 10.222], [5.12, -9.474, 10.222], [-0.532, -6.795, 11.152], [1.295, -2.957, 11.164], [4.422, -6.789, 11.173], [6.228, -2.95, 11.202], [-0.944, -4.262, 11.992], [0.836, -0.424, 12.033], [4.011, -4.25, 11.991], [2.152, -8.083, 12.054], [1.406, -5.38, 12.94], [3.268, -1.522, 12.914], [6.289, -5.302, 12.908], [4.535, -9.215, 12.85], [0.474, -7.293, 12.961], [2.343, -3.481, 12.931], [5.499, -7.296, 12.905], [7.228, -3.421, 12.978], [-1.244, -5.57, 15.637], [0.9, -1.518, 15.587], [3.795, -5.59, 15.62], [2.932, -8.281, 15.365], [-1.214, -6.491, 13.863], [0.758, -2.682, 13.925], [3.829, -6.751, 13.965], [5.744, -2.525, 14.226], [1.208, -7.575, 14.837], [3.282, -3.911, 14.712], [-1.622, -3.773, 14.679], [-3.606, -7.707, 14.744], [0.705, -5.003, 15.521], [2.86, -1.54, 15.542], [5.716, -5.228, 15.483], [4.656, -9.134, 15.647], [8.35, -12.23, 17.674], [9.643, -14.472, 16.908], [4.095, -10.578, 17.679], [5.619, -12.704, 17.593], [7.075, -14.959, 17.532], [8.419, -17.193, 17.611], [2.985, -12.902, 17.776], [4.428, -15.166, 17.69], [9.461, -9.838, 17.7], [10.954, -12.054, 17.505], [5.521, -7.693, 17.667], [6.762, -10.053, 17.568], [8.195, -10.742, 19.89], [9.652, -12.997, 19.861], [4.164, -8.85, 19.83], [5.585, -11.089, 19.82], [7.03, -13.311, 19.836], [8.428, -15.532, 19.841], [2.932, -11.374, 19.936], [4.4, -13.608, 19.934], [5.806, -15.861, 19.865], [10.868, -10.451, 19.886], [1.734, -13.914, 19.905], [6.791, -8.497, 19.882], [8.186, -9.166, 22.061], [9.607, -11.405, 22.061], [4.131, -7.246, 22.061], [5.552, -9.486, 22.061], [6.974, -11.725, 22.061], [8.396, -13.965, 22.061], [2.919, -9.806, 22.061], [4.341, -12.045, 22.061], [5.762, -14.285, 22.061], [7.184, -16.524, 22.061], [1.707, -12.365, 22.061], [3.129, -14.605, 22.061], [8.326, -12.365, 24.274], [9.747, -14.605, 24.274], [4.271, -10.446, 24.274], [5.692, -12.685, 24.274], [7.114, -14.925, 24.274], [8.535, -17.164, 24.274], [3.059, -13.005, 24.274], [4.481, -15.245, 24.274], [9.537, -9.806, 24.274], [10.959, -12.045, 24.274], [5.482, -7.886, 24.274], [6.904, -10.126, 24.274]]}, "structure_relaxed_by_DFT": {"cell_angstrom": [[-3.635, -7.678, 0.0], [8.11, -3.839, 0.0], [0.0, 0.0, 29.774]], "elements": ["Mo", "Mo", "Mo", "Mo", "N", "N", "N", "N", "N", "N", "N", "N", "Mo", "Mo", "Mo", "Mo", "Mo", "Mo", "Mo", "Mo", "Mo", "Mo", "Mo", "Mo", "Mo", "Mo", "Mo", "Mo", "N", "N", "N", "N", "N", "N", "N", "N", "Mo", "Mo", "Mo", "Mo", "Mo", "Mo", "Mo", "Mo", "Mo", "Mo", "Mo", "Mo", "Mo", "Mo", "Mo", "Mo", "N", "N", "N", "N", "N", "N", "N", "N", "Mo", "Mo", "Mo", "Mo", "Mo", "Mo", "Mo", "Mo", "Mo", "Mo", "Mo", "Mo", "Ir", "Ir", "Ir", "Ir", "Ir", "Ir", "Ir", "Ir", "Ir", "Ir", "Ir", "Ir", "Ir", "Ir", "Ir", "Ir", "Ir", "Ir", "Ir", "Ir", "Ir", "Ir", "Ir", "Ir", "Ir", "Ir", "Ir", "Ir", "Ir", "Ir", "Ir", "Ir", "Ir", "Ir", "Ir", "Ir", "Ir", "Ir", "Ir", "Ir", "Ir", "Ir", "Ir", "Ir", "Ir", "Ir", "Ir", "Ir"], "positions_angstrom": [[0.931, -7.499, 5.693], [2.749, -3.659, 5.693], [5.895, -7.499, 5.693], [7.712, -3.659, 5.693], [1.841, -5.582, 5.5], [3.659, -1.743, 5.5], [6.805, -5.582, 5.5], [4.987, -9.421, 5.5], [-0.752, -6.705, 6.407], [1.065, -2.866, 6.407], [4.211, -6.705, 6.407], [6.029, -2.866, 6.407], [0.201, -4.809, 6.519], [2.019, -0.969, 6.519], [5.165, -4.809, 6.519], [3.347, -8.648, 6.519], [-2.34, -5.95, 7.386], [-0.522, -2.111, 7.386], [2.624, -5.95, 7.386], [4.441, -2.111, 7.386], [0.314, -7.211, 8.244], [2.132, -3.372, 8.244], [5.278, -7.211, 8.244], [7.096, -3.372, 8.244], [-0.308, -4.564, 9.161], [1.509, -0.724, 9.161], [4.655, -4.564, 9.161], [2.838, -8.403, 9.161], [-1.33, -6.432, 9.241], [0.487, -2.593, 9.241], [3.633, -6.432, 9.241], [5.451, -2.593, 9.241], [1.153, -7.596, 10.17], [2.971, -3.756, 10.17], [6.117, -7.596, 10.17], [7.934, -3.756, 10.17], [1.974, -5.634, 10.222], [3.792, -1.795, 10.222], [6.938, -5.634, 10.222], [5.12, -9.474, 10.222], [-0.51, -6.77, 11.135], [1.309, -2.965, 11.135], [4.447, -6.774, 11.16], [6.238, -2.973, 11.2], [-0.936, -4.258, 12.01], [0.866, -0.421, 12.0], [4.013, -4.256, 11.974], [2.167, -8.107, 12.038], [1.382, -5.384, 12.907], [3.216, -1.493, 12.894], [6.3, -5.304, 12.886], [4.524, -9.182, 12.801], [0.483, -7.308, 12.942], [2.333, -3.484, 12.916], [5.49, -7.293, 12.924], [7.252, -3.421, 12.957], [-1.302, -5.578, 15.592], [0.863, -1.591, 15.565], [3.741, -5.608, 15.576], [2.893, -8.368, 15.329], [-1.234, -6.538, 13.844], [0.711, -2.718, 13.877], [3.802, -6.729, 13.928], [5.822, -2.519, 14.227], [1.203, -7.559, 14.852], [3.241, -3.896, 14.708], [-1.676, -3.705, 14.762], [-3.526, -7.75, 14.687], [0.622, -4.999, 15.435], [2.823, -1.547, 15.486], [5.634, -5.075, 15.393], [4.638, -9.16, 15.559], [8.299, -12.236, 17.58], [9.587, -14.541, 17.084], [4.104, -10.605, 17.567], [5.554, -12.775, 17.551], [6.982, -15.02, 17.458], [8.388, -17.204, 17.562], [2.956, -12.959, 17.66], [4.365, -15.206, 17.61], [9.432, -9.857, 17.564], [10.894, -12.102, 17.47], [5.456, -7.738, 17.585], [6.741, -10.038, 17.535], [8.168, -10.759, 19.788], [9.609, -13.014, 19.746], [4.126, -8.879, 19.734], [5.549, -11.107, 19.739], [6.993, -13.334, 19.739], [8.395, -15.555, 19.733], [2.899, -11.406, 19.809], [4.362, -13.643, 19.835], [5.774, -15.893, 19.763], [10.823, -10.48, 19.786], [1.698, -13.937, 19.805], [6.756, -8.521, 19.788], [8.157, -9.19, 21.96], [9.578, -11.429, 21.96], [4.102, -7.27, 21.96], [5.524, -9.51, 21.96], [6.945, -11.749, 21.96], [8.367, -13.989, 21.96], [2.89, -9.83, 21.96], [4.312, -12.069, 21.96], [5.733, -14.309, 21.96], [7.155, -16.548, 21.96], [1.678, -12.389, 21.96], [3.1, -14.629, 21.96], [8.297, -12.389, 24.174], [9.718, -14.629, 24.174], [4.242, -10.47, 24.174], [5.664, -12.709, 24.174], [7.085, -14.949, 24.174], [8.507, -17.188, 24.174], [3.03, -13.029, 24.174], [4.452, -15.269, 24.174], [9.508, -9.83, 24.174], [10.93, -12.069, 24.174], [5.454, -7.91, 24.174], [6.875, -10.15, 24.174]]}, "notes_on_the_results": {"warnings": ["By PET-MAD's energies of known phases, these two would react, by 0.24 eV an atom. This is their contact before any new phase has grown."]}, "run_times": ["search of a film's placings with PET-MAD (120 atoms): 141 s on 16 vCPUs (AMD EPYC).", "r²SCAN+rVV10 relaxation of a slab, 5 runs (48 to 120 atoms): 29 to 901 s each on 16 vCPUs (AMD EPYC, Intel Xeon)."]}